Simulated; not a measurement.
{"step": "CH3CH(CH3)N* → CH3C(CH3)N* + H*", "face": "θ-CuAl₂(101)", "about": "Part of a network of reactions for the thermal atomic layer deposition of CuAl2 on itself. The slab was cut from the crystal at rev-vdW-DF2's lattice (a = 6.044, c = 4.870 Å), and is 6.3 Å thick, with its lowest 42% of atoms held and Al and Cu outermost. In rev-vdW-DF2 its surface energy is 20% above that of the lowest face that was tried, (001), at chemical potentials midway between those of the film's equilibria with its two neighbouring solids. In rev-vdW-DF2's tests of this slab with Cl, CO and an adatom, a finer k-mesh than the energies' moved an energy of adsorption by up to 0.03 eV (2.5%), a wider cell (where the site was the same) by 0.01 eV (1.1%), and more held layers by 0.11 eV (10.4%), where the percentages are of those energies' mean size. By rev-vdW-DF2's static energies this ending would take up more Al even at the film's Al-poor limit, so a lone fragment here binds to a face that would probably be partly covered. The film is taken to be this form of the crystal, though it may grow in another, or be amorphous.", "method": "Plane-wave PAW DFT in our DFT code. rev-vdW-DF2 made the structures and vibrations, from starts that learned potentials proposed, and r²SCAN+rVV10, optB88-vdW and RPBE are single points on those structures. optB88-vdW is close kin to rev-vdW-DF2, so their agreement shows little, and RPBE has no dispersion, so it binds large fragments too weakly. A star marks what is adsorbed. Each fragment is alone in its cell on a clean face, where a film that grows is crowded and rough. Energies are electronic, with no zero-point energy unless they say so. The slab is Al48Cu24, with its lowest 30 atoms held, in a cell of 1.41 nm² by 22.5 Å, with a dipole correction. Its k-mesh is 2×2 shifted for structures and 3×3 shifted for energies, which are extrapolated from a Gaussian smearing of 0.2 eV. Each energy had a search for lower electronic states. rev-vdW-DF2's also tested for a magnet, and the other methods have spin only where it found one. Wavenumbers are with the slab held still, so by the reduced mass the stretch of a bond to one of its atoms is too low, by up to about half where that atom is much the lighter. Reactants and products are each at their lowest found, and apart, from runs that aren't among those timed here. Atoms count as bonded within 1.22 times the sum of their covalent radii plus 0.1 Å, and hollows of different stacking aren't told apart.", "search": "The learned potential PET-MAD began 18 scans and 40 guesses with the bonds half made, and refined the lowest, which it also tried at 24 other places. Another learned potential climbed from 32 copies of the lowest tops. DFT tried 4 of the lowest paths, and a lower one may exist. Moves between sites and conformers are taken to be faster than the step. One calculator jumped between all these structures, which is the likely cause of any warning on its trajectory's energy.", "known_errors": ["Against 15 barriers of small molecules on Ru, Rh, Ir and NiAl, derived from measurements (three are those of functionals that match molecular beams, one of them RPBE), the mean absolute error was 0.41 eV (46% of the mean size) in rev-vdW-DF2, 0.50 (55%) in r²SCAN+rVV10, 0.35 (39%) in optB88-vdW and 0.16 (18%) in RPBE. On average rev-vdW-DF2 put the 7 from the gas 0.56 eV (77%) too low, the 5 splittings on the surface 0.29 eV (31%) too low and the 3 recombinations 0.28 eV (22%) too high. In rev-vdW-DF2, 29 differences between them of over 0.2 eV (0.87 on average) were 58% off, and 86% had the right sign. So rev-vdW-DF2 missed our pass mark (0.2 eV and 25%, with differences under 50% off and 85% right in sign). RPBE met it. Trends between faces are barely tested. No measured case had a halogen, a precursor or a large ligand, or was on Mo or a silicide.", "A random 162 steps were searched again on PET-MAD alone, about three times as hard and from another seed. In rev-vdW-DF2 its top was over 0.1 eV lower (about 14% of a typical barrier) in 24, and that much higher in 11. Only 10 of the lower ones were converged saddles that lead to the products, and those were at most 0.5 eV lower.", "As a test of the program alone, VASP made r²SCAN+rVV10 single points on the same structures for 1099 steps of smaller fragments without spin. Its barriers differed from our DFT code's by a mean 0.004 eV (0.6% of their mean size), and by at most 0.03."], "outcome": "The top is a saddle that was converged on DFT's forces, with a negative curvature along its mode. DFT relaxations from its two sides gave the structures before and after it. Those could stop at 0.05 eV/Å, so either may be a shelf and no true minimum.", "top_above_the_reactants_eV": {"rev-vdW-DF2": 1.33, "r²SCAN+rVV10": 1.41, "optB88-vdW": 1.39, "RPBE": 1.45, "range": "0.12 eV, 9% of their mean size (0.08 eV without RPBE)"}, "reaction_energy_eV": {"rev-vdW-DF2": 0.49, "r²SCAN+rVV10": 0.26, "optB88-vdW": 0.54, "RPBE": 0.33, "range": "0.28 eV, 69% of their mean size (0.28 eV without RPBE)", "signs": "agree"}, "rates": {"about": "By transition-state theory, at kT/h over the highest in free energy of the top and the two sides, with no tunnelling, diffusion or count of equivalent paths. Where two fragments meet, a constant is per site, and is to be multiplied by both coverages. The adsorbate's atoms vibrate harmonically on a rigid slab, with imaginary modes and those under 50 cm⁻¹ raised to that, which understates the entropy of what is loosely bound.", "°C": [200, 300, 400], "forward": {"rev-vdW-DF2_zero_point_change_to_the_top_eV": -0.21, "rev-vdW-DF2_prefactor_over_the_top_at_300_°C_per_s": "4.1e+12", "log10_rate_constant_per_s": {"rev-vdW-DF2": [0.6, 2.8, 4.3], "r²SCAN+rVV10": [-0.2, 2.1, 3.7], "optB88-vdW": [-0.1, 2.2, 3.8], "RPBE": [-0.7, 1.7, 3.4], "range": [1.3, 1.1, 0.9], "range_without_RPBE": [0.8, 0.7, 0.6]}}, "backward": {"rev-vdW-DF2_zero_point_change_to_the_top_eV": -0.05, "rev-vdW-DF2_prefactor_over_the_top_at_300_°C_per_s": "6.3e+11", "log10_rate_constant_per_s": {"rev-vdW-DF2": [3.4, 4.9, 5.9], "r²SCAN+rVV10": [0.1, 2.2, 3.6], "optB88-vdW": [3.3, 4.8, 5.8], "RPBE": [0.4, 2.4, 3.8], "range": [3.3, 2.7, 2.3], "range_without_RPBE": [3.3, 2.7, 2.3]}}}, "in_rev-vdW-DF2": {"apart": {"CH3CH(CH3)N*": "N to 2 Al and 1 Cu", "CH3C(CH3)N*": "N to 1 Al and 1 Cu", "H*": "H to 1 Al and 1 Cu"}, "along_the_path": {"before": {"eV_against_the_top_on_the_structures_mesh": -1.03, "parting_C5–H6_Å": 1.11, "bonded": "N to 2 Al and 1 Cu"}, "top": {"eV_against_the_top_on_the_structures_mesh": 0.0, "parting_C5–H6_Å": 1.61, "bonded": "H to 1 Al; N to 2 Al"}, "after": {"eV_against_the_top_on_the_structures_mesh": -0.65, "parting_C5–H6_Å": 3.48, "bonded": "H to 1 Al and 1 Cu; N to 2 Al"}}, "at_the_top": {"bonds_to_the_slab_Å": {"H6–Al(s)": [2.01], "N11–Al(s)": [1.91, 1.93]}, "own_bonds_Å": {"C1–C5": 1.51, "C5–C7": 1.51, "C5–N11": 1.36}, "bader_charge_e": -1.55, "bader_charges_e": {"C1": 0.01, "C5": 0.47, "C7": 0.01, "N11": -1.74}, "work_function_eV": {"clean": 4.6, "with_it": 4.16}, "largest_move_of_a_slab_atom_Å": 0.36, "wavenumbers_cm-1": "963i 87 121 145 191 201 234 247 304 428 561 608 772 834 907 940 965 1038 1083 1197 1320 1339 1354 1406 1411 1431 1436 2908 2913 2969 2974 3010 3016", "structure_Å": "C1 0.00 0.00 2.73; H2 -0.28 0.91 2.18; H3 0.93 0.19 3.28; H4 -0.80 -0.21 3.45; C5 0.13 -1.20 1.81; H6 1.46 -0.80 0.98; C7 0.65 -2.43 2.52; H8 0.88 -3.25 1.83; H9 -0.12 -2.79 3.22; H10 1.56 -2.20 3.10; N11 -0.77 -1.36 0.81; Al(s) 1.65 0.86 -0.13; Al(s) -1.27 0.04 -0.41; Al(s) -1.35 -2.98 0.00"}}, "run_times": ["a search for a fragment's poses with the learned potential PET-MAD (83 atoms): 739 s on 16 vCPUs (Intel Xeon).", "a search for a step's saddles with the learned potential PET-MAD (83 atoms): 2,221 s on 16 vCPUs (Intel Xeon).", "rev-vdW-DF2 search for a saddle and its ends in our DFT code, with the learned potential PET-MAD choosing the steps, 2 runs (83 atoms): 367 to 895 s each on 16 vCPUs (AMD EPYC, Intel Xeon).", "rev-vdW-DF2 relaxation of a slab in our DFT code (72 atoms): 53 s on 16 vCPUs (Intel Xeon).", "rev-vdW-DF2 single point on a slab in our DFT code, with a search for lower electronic states, 3 runs (72 to 83 atoms): 18 to 400 s each on 16 vCPUs (AMD EPYC, Intel Xeon).", "r²SCAN+rVV10 single point on a slab in our DFT code, with a search for lower electronic states, 2 runs (72 to 83 atoms): 152 to 278 s each on 16 vCPUs (Intel Xeon).", "optB88-vdW single point on a slab in our DFT code, with a search for lower electronic states, 2 runs (72 to 83 atoms): 28 to 45 s each on 16 vCPUs (AMD EPYC).", "RPBE single point on a slab in our DFT code, with a search for lower electronic states, 2 runs (72 to 83 atoms): 21 to 71 s each on 16 vCPUs (AMD EPYC, Intel Xeon).", "searches for saddles and their ends with a learned potential, and not DFT (83 atoms): 9 s on one shared H100.", "rev-vdW-DF2 force constants of an adsorbate by finite differences in our DFT code, 2 runs (83 atoms): 713 to 726 s each on 16 vCPUs (AMD EPYC, Intel Xeon)."]}